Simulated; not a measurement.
{"formula": "Ba3Al2(PO4)4", "space_group": "P-1", "property": "spin–orbit splittings at the band edges", "method": {"name": "r²SCAN with spin–orbit coupling", "program": "dft", "known_error": "In our tests on 11 semiconductors with no atom heavier than tellurium, r²SCAN's split-off energies were typically 5% under the measured ones (in Carrier and Wei, arXiv:cond-mat/0403409), while its gaps are usually too narrow, and its spin splittings have had only one test against measurement (Sakano et al., arXiv:1205.3005)."}, "notes": ["The bands, and so the gap, were made self-consistent with spin–orbit coupling, with no atom moved.", "The crystal has an inversion, which with time reversal keeps every level twofold, so no band's spins are split.", "Coordinates of k are in the reciprocal axes of the conventional cell.", "The remaining notes are on the crystal's structure and ground state.", "The gap in r²SCAN is typically 20 to 30% too narrow, by our tests."], "structure": {"cell": {"a": 8.916, "b": 9.372, "c": 9.73, "alpha": 108.01, "beta": 93.36, "gamma": 108.02}, "sites": [["Ba", "2i", 0.0093, 0.2561, 0.1026], ["Ba", "2i", 0.3686, 0.6742, 0.6449], ["Ba", "2i", 0.423, 0.1934, 0.9267], ["Al", "2i", 0.195, 0.727, 0.2771], ["Al", "2i", 0.2388, 0.225, 0.5251], ["P", "2i", 0.1496, 0.911, 0.5974], ["P", "2i", 0.1642, 0.4441, 0.8223], ["P", "2i", 0.2777, 0.0355, 0.1917], ["P", "2i", 0.3991, 0.543, 0.2941], ["O", "2i", 0.0182, 0.5701, 0.1874], ["O", "2i", 0.0298, 0.1283, 0.4317], ["O", "2i", 0.1731, 0.0609, 0.0784], ["O", "2i", 0.1914, 0.8636, 0.1912], ["O", "2i", 0.1895, 0.3827, 0.6604], ["O", "2i", 0.1977, 0.3445, 0.9078], ["O", "2i", 0.2008, 0.88, 0.7342], ["O", "2i", 0.2056, 0.8044, 0.4671], ["O", "2i", 0.2521, 0.4755, 0.3577], ["O", "2i", 0.2438, 0.0872, 0.6178], ["O", "2i", 0.2536, 0.6242, 0.8872], ["O", "2i", 0.3032, 0.1549, 0.3477], ["O", "2i", 0.3638, 0.6716, 0.2355], ["O", "2i", 0.4382, 0.4194, 0.1756], ["O", "2i", 0.4419, 0.049, 0.1478], ["O", "2i", 0.4548, 0.3625, 0.58]], "relaxed_in": "r²SCAN", "starting_structure": "a calculated one from the Open Quantum Materials Database"}, "values": {"r²SCAN_gap_without_the_coupling_eV": 5.78, "r²SCAN_gap_with_the_coupling_eV": 5.78, "valence_top_at": "zone-boundary point k = (0, 0, 0.5)", "conduction_bottom_at": "Γ", "valence_spin_splitting_meV": 0, "valence_spin_splitting_coefficient_α_eV_Å": 0, "conduction_spin_splitting_meV": 0, "conduction_spin_splitting_coefficient_α_eV_Å": 0}, "ground_state": {"method": "r²SCAN", "program": "dft", "energy_above_hull_meV_per_atom": 0, "magnetic_order": "none"}, "notes_on_the_results": {"notes": ["Without the coupling, neither edge is a threefold level that lies clear of the other bands, so no split-off energy is given."]}, "run_times": {"this_property": ["r²SCAN+SOC single point with band energies (50 atoms, 18 k-points, with a search for the band edges over many further k-points): 66 s on 16 vCPUs (AMD EPYC)."]}}